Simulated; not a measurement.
{"formula": "NiAl2Cl8", "space_group": "C2/c", "property": "refractive index and optical absorption", "method": {"name": "r²SCAN+U+rVV10 by independent particles, moved to HSE06's gap, without excitons, local fields, phonons or spin–orbit coupling", "program": "dft", "known_error": "We have no test on magnets, and in our tests on 54 other crystals with direct gaps over 1.2 eV, it missed the refractive index measured below the gap by 3% on average."}, "notes": ["In a magnet one shift for all transitions is crude, and those within an ion's own shell, which colour many such crystals, are missing. Local fields would lower the index and the absorption most for light polarised perpendicular to its chains.", "The onsets share the error of HSE06's gap. In our tests on 44 magnetic insulators of 3d metals, HSE06 missed the measured gap, mostly an edge of absorption, by 0.7 eV on average, and was usually too wide.", "The remaining notes are on the crystal's structure and ground state.", "In our tests on five chlorides and bromides, the gap in r²SCAN with a U was up to 1.5 eV too narrow.", "r²SCAN+U+rVV10 can choose the wrong magnetic order, or give one to a crystal that really has none."], "caution": "The crystal's structure or ground state is in some doubt; see the notes after the results.", "values": {"refractive_index_at_long_wavelengths": 1.72, "electronic_permittivity": 2.96, "refractive_index_at_589_nm": 1.74, "refractive_index_at_589_nm_by_polarisation": {"perpendicular to the bc plane": 1.73, "along b": 1.75, "along c": 1.76}, "birefringence_at_long_wavelengths": 0.032, "birefringence_at_589_nm": 0.036, "abbe_number": 40, "onset_of_direct_absorption_at_1_per_μm_eV": 4.43, "onset_above_band_gap_eV": 0.09, "onset_of_direct_absorption_at_10_per_μm_eV": 4.65, "direct_absorption_at_589_nm_per_μm": 0, "efficiency_of_an_ideal_solar_cell_0.5_μm_thick_by_direct_absorption_percent": 0.0}, "structure": {"cell": {"a": 16.759, "b": 7.471, "c": 11.476, "beta": 131.48}, "sites": [["Ni", "4e", 0, -0.0048, 0.25], ["Al", "8f", 0.0874, 0.251, 0.5342], ["Cl", "8f", 0.0721, 0.2248, 0.1924], ["Cl", "8f", 0.0861, 0.2424, 0.7218], ["Cl", "8f", 0.1561, 0.0112, 0.5229], ["Cl", "8f", 0.1628, 0.4877, 0.5546]], "relaxed_in": "r²SCAN+U+rVV10 (U = 2.4 eV on Ni)", "starting_structure": "a calculated one from the Materials Project"}, "ground_state": {"method": "r²SCAN+U+rVV10", "program": "dft", "energy_above_hull_meV_per_atom": 33, "magnetic_order": "antiferromagnetic", "kind_of_order_is_decided_in_this_method": false}, "notes_on_the_results": {"notes": ["Every transition is moved up by 1.09 eV, which makes the least direct gap 4.38 eV, as in HSE06. The band gap in HSE06 is 4.34 eV, and without phonons nothing is absorbed between the two.", "The transition across r²SCAN+U+rVV10's least direct gap, at Γ, is forbidden or nearly so: its Kane energy 2|p|²/m is under 0.01 eV. The first transition at that point whose mean Kane energy is 1 eV or more lies 2.65 eV higher.", "The polarisations' onsets lie close together: their spread, from where one reaches 1 per μm to where all do, is 0.07 eV.", "Up to 11 eV, the mean ε₂, smoothed, has peaks of 0.75 at 4.7 eV and 0.52 at 5.9 eV.", "The remaining notes are on the crystal's structure and ground state.", "Learned potentials relaxed some other structures of this formula and put them higher, and DFT didn't calculate them, so one may still be lower.", "The magnetic order is undecided, since the lowest states are too close to rank with confidence."]}, "run_times": {"this_property": ["HSE06 single point with band energies (22 atoms, 16 k-points, bands at 5 k-points, spin-polarised): 2.1 min on 16 vCPUs (AMD EPYC).", "r²SCAN+U+rVV10 single point with independent-particle optics, 2 runs (22 atoms, 75 k-points, spin-polarised): 2.3 min (1 k-point for the optics, 54 empty bands) and 22 min (109 empty bands) on 16 vCPUs (AMD EPYC).", "Together these used 7.1 vCPU-hours."]}}